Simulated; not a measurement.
{"formula": "Na2MgZrS4", "space_group": "P2/m", "property": "effective masses", "method": {"name": "r²SCAN without spin–orbit coupling or phonons, as the bare bands' conductivity masses, averaged over each edge's carriers at 300 K", "program": "The DFT code and BoltzTraP2 26.3.1", "known_error": "In our tests against HSE06 with spin–orbit coupling, r²SCAN's mean masses were 8% off for the electrons of 12 semiconductors and 13% off for the holes of nine, which were mostly too light."}, "notes": ["A carrier's mass is the harmonic mean over directions.", "The distance to the next band is the least at one k-point, among the states within 0.1 eV of the edge.", "The remaining notes are on the crystal's structure and ground state.", "The gap in r²SCAN is typically 20 to 30% too narrow, by our tests."], "structure": {"cell": {"a": 6.511, "b": 3.772, "c": 6.908, "beta": 108.27}, "sites": [["Na", "1a", 0, 0, 0], ["Na", "1e", 0.5, 0.5, 0], ["Mg", "1f", 0, 0.5, 0.5], ["Zr", "1g", 0.5, 0, 0.5], ["S", "2m", 0.2439, 0, 0.7147], ["S", "2n", 0.2657, 0.5, 0.2794]], "relaxed_in": "r²SCAN", "starting_structure": "a calculated one from the Alexandria database"}, "values": {"electron_mass_mₑ": 0.66, "electron_masses_by_direction_mₑ": {"along b": 0.3, "along [101]": 0.9, "at 3° from [10−1]": 9.0}, "electron_density_of_states_mass_mₑ": 1.1, "effective_density_of_conduction_states_at_300_K_per_cm3": 3.1e+19, "conduction_bottom_at": "Γ", "distance_to_the_next_conduction_band_eV": 1.39, "hole_mass_mₑ": 1.1, "hole_masses_by_direction_mₑ": {"at 2° from a": 0.57, "along b": 1.1, "at 2° from the normal to the ab plane": 6.5}, "hole_density_of_states_mass_mₑ": 2.4, "effective_density_of_valence_states_at_300_K_per_cm3": 9.4e+19, "valence_top_at": "Γ", "distance_to_the_next_valence_band_eV": 0.0}, "ground_state": {"method": "r²SCAN", "program": "dft", "energy_above_hull_meV_per_atom": 11, "magnetic_order": "none"}, "run_times": {"this_property": ["r²SCAN single point with band energies, 2 runs (8 atoms, 54 k-points): 6 s (bands at 1 k-point) and 16 s (bands at 99 k-points) on 4 vCPUs (Intel Xeon).", "r²SCAN single point with band energies, 4 runs (8 atoms, 54 k-points): from 5 s to 10 s (both of those: bands at 320 k-points) on 16 vCPUs (Intel Xeon), summing to 31 s.", "BoltzTraP2, band interpolation and Boltzmann transport (8 atoms, 4 bands, 607 irreducible k-points): 7 s on 4 vCPUs (Intel Xeon).", "Together these used 10 vCPU-minutes."]}}